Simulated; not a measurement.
{"material": "amorphous HfSiO₄", "defect": "Mo in place of Hf", "method": "These results are calculated by density functional theory, in the hybrid HSE06 unless a key names another functional. The film is modelled by 6 periodic cells, with no surface, which were chosen from 8 for a low energy, a wide gap and few dangling bonds. First the learned potential PET-MAD-S 1.6 quenched them from the melt at about 70 K/ps, with springs to keep hot anions from pairing. r²SCAN then aged each by keeping whichever of over 100 local disturbances lowered it, and r²SCAN+rVV10 relaxed it to zero stress. Plain r²SCAN then relaxed its atoms once more. Each site is a random Hf atom of a cell. The film only relaxes about the defect, and isn't melted or annealed with it, so an impurity that was there during growth may be bonded otherwise. Our plane-wave PAW DFT code relaxed each charge at fixed volume and spin, first in r²SCAN (500 eV) from distorted starts and from the neighbouring charges' structures, and then in HSE06 (450 eV) from the best of those, at Γ. Spin–orbit coupling and zero-point motion are left out. Charged cells have Kumagai and Oba's correction, and vertical levels that of Gake et al., both in our own code, with the film's dielectric constants from perturbation theory in r²SCAN, at Γ in one to three of its cells.", "known_error": "In our tests, mostly on vacancies, H and main-group guests in oxides and nitrides, a site's thermodynamic level in HSE06 moved by 0.05 eV in VASP at the same structures (root mean square), by 0.2 in a cell four times as large, and by 0.2 with 60% more starts, which moved a mean of six sites by 0.1. Most hardly moved, and a few by 1 eV or more. Those starts moved HSE06's vertical levels by 0.4 eV, and formation energies in both HSE06 and r²SCAN by 0.2, apart from two sites in Si₃N₄. Where we compared them, HSE06's gaps of such cells lay from about 1.5 eV under measured ones (SiO₂ and AlN) to about 1 over (Nb₂O₅), so whether a level near an edge is in a real film's gap isn't settled.", "check_against_measurements": "In HSE06, eleven vertical levels in amorphous oxides were 0.9 eV from measured absorption, photoemission and detrapping energies (root mean square), which misses our bar of 0.6, though an absorption also has the attraction that these leave out. The error in a change was 1.2 eV, against 2.1 for predicting none. HSE06's thermodynamic levels in two silicate glasses failed against redox potentials in melts: under 80% of pairs were in order, and changes were worse than predicting none. A melt compensates each charge and these cells don't, and the errors follow the defect's charge, by about 1 eV for each unit.", "definitions": "A level is the Fermi level at which two relaxed charges are equal in energy, whatever barrier lies between them. A vertical level keeps the atoms of its first charge, and has no attraction between electron and hole. Each method's edges are its own highest filled and lowest empty levels of the same cell with nothing added. They can be tail states, and they and the film's own traps can lie on the miscoordinated atoms that a fast quench leaves. U is the level at which a charge gains an electron less that at which it loses one. It is given only at sites where every carrier is on or beside the defect, and the spin on the Mo changes in both steps with no bond between anions made or broken, so its mean needn't be the difference of the mean levels. A carrier counts as spread if under about half of it lies in a sphere of 15 atoms' volume. So small a cell can't hold a shallow, hydrogen-like state. A state with no unpaired electron is spin-restricted. Each method has its own state of each charge, which is the lowest that it found, except that one with a spread carrier has to be 0.7 eV lower to count, and one with a carrier trapped elsewhere 0.5 eV. Charges that weren't tried can be lower, as the film itself can trap further carriers. A bond is any contact within 0.45 Å of the covalent radii's sum that no third atom bridges at over 80°. Formation energies have the Fermi level at the method's own valence edge, and exchange atoms with bcc Mo and hcp Hf. They leave out what the glass itself gained, where undoing the defect shows a gain. If the Mo held all the change, its formal valence would be the charge plus 4. An atom's spin or share is that in its Voronoi cell.", "charges_tried": ["+2", "+1", "0", "−1"], "site": "6 of 6", "place_angstrom": [3.76, 6.9, 3.51], "bonds_of_the_Hf_that_was_there_in_r2scan": "O at 1.99, O at 2.03, O at 2.05, O at 2.12, O at 2.17, O at 2.31 Å", "the_host_cells_atoms_by_number_of_bonds_in_r2scan": {"Hf": {"5": 3, "6": 12, "7": 3}, "O": {"2": 36, "3": 36}, "Si": {"4": 18}}, "structure_before_relaxing_made_from_the_r2scan_host": {"lattice_angstrom": [[11.503, -0.005, 0.246], [-0.005, 11.708, -0.087], [0.246, -0.087, 11.244]], "positions_angstrom": {"Hf1": [4.73, 9.12, 5.4], "Hf2": [11.22, 11.03, 1.56], "Hf3": [3.26, 10.63, 8.06], "Hf4": [6.1, 2.56, 10.02], "Hf5": [11.15, 4.14, 5.41], "Hf6": [0.31, 0.24, 9.45], "Hf7": [7.0, 9.18, 3.42], "Hf8": [7.96, 3.81, 1.02], "Hf9": [5.01, 0.48, 4.88], "Hf10": [8.44, 10.36, 5.98], "Hf11": [10.75, 2.57, 1.66], "Hf12": [0.2, 5.58, 2.58], "Hf13": [6.19, 4.19, 4.73], "Hf14": [1.15, 3.53, 7.86], "Hf15": [9.31, 4.44, 9.1], "Hf16": [8.78, 1.14, 3.91], "Hf17": [2.84, 3.65, 4.81], "O18": [5.08, 11.12, 8.54], "O19": [7.39, 2.62, 5.31], "O20": [8.07, 10.08, 10.47], "O21": [9.92, 3.2, 11.4], "O22": [4.56, 1.51, 2.3], "O23": [4.51, 2.45, 4.93], "O24": [8.38, 10.76, 4.04], "O25": [1.13, 10.72, 4.95], "O26": [1.14, 11.14, 7.56], "O27": [5.47, 7.88, 3.83], "O28": [8.85, 7.53, 6.06], "O29": [4.18, 7.17, 1.52], "O30": [2.45, 2.82, 10.64], "O31": [10.13, 10.99, 9.15], "O32": [10.37, 10.15, 6.42], "O33": [10.85, 6.95, 7.58], "O34": [1.98, 6.53, 2.33], "O35": [0.61, 4.25, 0.92], "O36": [5.68, 4.45, 6.58], "O37": [0.27, 2.0, 8.65], "O38": [9.81, 2.66, 5.28], "O39": [4.0, 8.75, 7.37], "O40": [4.64, 1.43, 10.72], "O41": [2.02, 6.72, 7.61], "O42": [6.63, 2.12, 0.71], "O43": [2.31, 2.56, 3.18], "O44": [0.53, 8.11, 9.31], "O45": [8.84, 2.58, 2.45], "O46": [6.76, 9.24, 5.72], "O47": [8.51, 5.93, 8.13], "O48": [2.34, 0.88, 1.07], "O49": [6.34, 3.58, 2.67], "O50": [1.36, 5.11, 4.4], "O51": [9.48, 10.23, 1.32], "O52": [10.56, 0.79, 2.93], "O53": [6.78, 1.02, 3.3], "O54": [6.97, 9.44, 1.51], "O55": [10.72, 6.71, 1.57], "O56": [3.85, 10.98, 6.02], "O57": [3.78, 7.14, 5.62], "O58": [7.65, 5.52, 4.67], "O59": [10.01, 5.72, 10.44], "O60": [7.64, 3.94, 10.27], "O61": [2.98, 5.41, 11.24], "O62": [4.44, 6.16, 8.07], "O63": [8.8, 0.68, 6.1], "O64": [1.87, 8.01, 0.22], "O65": [6.29, 0.24, 6.39], "O66": [1.07, 8.8, 6.71], "O67": [2.98, 0.01, 3.55], "O68": [2.47, 0.39, 9.62], "O69": [3.12, 4.03, 7.05], "O70": [11.27, 0.98, 0.4], "O71": [0.74, 10.19, 10.8], "O72": [3.01, 9.03, 3.99], "O73": [6.84, 1.36, 8.74], "O74": [4.89, 3.74, 9.03], "O75": [7.73, 10.74, 7.99], "O76": [4.26, 5.01, 4.05], "O77": [1.16, 2.95, 5.82], "O78": [8.34, 5.67, 1.42], "O79": [8.46, 7.83, 3.58], "O80": [10.28, 5.95, 4.47], "O81": [1.17, 4.69, 9.47], "O82": [10.96, 4.36, 7.49], "O83": [5.42, 10.47, 3.91], "O84": [8.8, 7.98, 0.19], "O85": [8.98, 8.61, 8.41], "O86": [11.08, 3.72, 3.33], "O87": [8.7, 2.96, 7.78], "O88": [1.09, 10.15, 2.43], "O89": [2.82, 9.36, 9.46], "Si90": [2.98, 1.28, 2.51], "Si91": [8.6, 2.3, 6.36], "Si92": [3.53, 7.18, 7.22], "Si93": [1.56, 8.88, 10.3], "Si94": [0.46, 10.25, 6.33], "Si95": [6.07, 2.03, 2.23], "Si96": [6.41, 0.03, 7.99], "Si97": [2.75, 6.85, 0.89], "Si98": [9.26, 7.24, 7.6], "Si99": [3.07, 1.34, 10.81], "Si100": [0.71, 7.64, 7.78], "Si101": [1.84, 4.31, 10.87], "Si102": [9.43, 6.55, 0.59], "Si103": [4.55, 4.57, 7.71], "Si104": [8.79, 6.67, 4.64], "Si105": [8.82, 10.08, 9.07], "Si106": [8.27, 9.43, 0.6], "Si107": [2.06, 10.32, 3.7], "Mo108": [3.76, 6.9, 3.51]}}, "gap_in_hse06_ev": 5.85, "gap_in_r2scan_ev": 4.68, "levels": [{"charges": "+2/+1", "above_valence_edge_in_hse06_ev": 1.35, "below_conduction_edge_in_hse06_ev": 4.5, "above_valence_edge_in_r2scan_ev": 0.8}, {"charges": "+1/0", "above_valence_edge_in_hse06_ev": 2.74, "below_conduction_edge_in_hse06_ev": 3.11, "above_valence_edge_in_r2scan_ev": 2.11}, {"charges": "0/−1", "above_valence_edge_in_hse06_ev": 3.66, "below_conduction_edge_in_hse06_ev": 2.19, "above_valence_edge_in_r2scan_ev": 2.96}], "vertical_levels": [{"from_charge": "+2", "to_charge": "+1", "above_valence_edge_in_hse06_ev": 3.49, "below_conduction_edge_in_hse06_ev": 2.36}, {"from_charge": "+1", "to_charge": "+2", "above_valence_edge_in_hse06_ev": 0.14, "below_conduction_edge_in_hse06_ev": 5.71}, {"from_charge": "+1", "to_charge": "0", "above_valence_edge_in_hse06_ev": 4.1, "below_conduction_edge_in_hse06_ev": 1.75}, {"from_charge": "0", "to_charge": "+1", "above_valence_edge_in_hse06_ev": 1.37, "below_conduction_edge_in_hse06_ev": 4.48}, {"from_charge": "0", "to_charge": "−1", "above_valence_edge_in_hse06_ev": 4.92, "below_conduction_edge_in_hse06_ev": 0.93}, {"from_charge": "−1", "to_charge": "0", "above_valence_edge_in_hse06_ev": 2.42, "below_conduction_edge_in_hse06_ev": 3.44}], "u_by_charge_in_hse06_ev": {"+1": 1.39, "0": 0.92}, "states_in_hse06": [{"charge": "+2", "unpaired_electrons": 0, "lowest_of_the_charges_tried_at_fermi_levels": "below 1.35 eV", "formation_energy_in_r2scan_ev": 3.03, "correction_included_in_hse06_ev": 0.49, "bonds_of_the_added_Mo": "O at 1.76, O at 1.79, O at 1.81, O at 1.84, O at 2.01 Å", "unpaired_electrons_tried_in_either_method": [0], "starts": {"HSE06": 2, "r²SCAN": 6}, "largest_force_ev_per_angstrom": 0.009, "relaxed_positions_of_atoms_that_moved_over_0.15_angstrom": {"Hf1": [4.61, 9.22, 5.46], "Hf2": [11.19, 10.88, 1.5], "Hf3": [3.3, 10.66, 8.25], "Hf5": [10.86, 4.21, 5.27], "Hf7": [6.91, 9.33, 3.42], "Hf9": [4.96, 0.55, 5.02], "Hf10": [8.52, 10.15, 5.98], "Hf12": [-0.56, 5.73, 2.14], "Hf13": [6.45, 4.07, 4.78], "Hf14": [1.07, 3.69, 7.72], "Hf15": [9.11, 4.47, 8.87], "Hf17": [3.05, 3.84, 4.81], "O18": [5.17, 11.02, 8.61], "O19": [7.55, 2.51, 5.28], "O21": [9.86, 2.93, 11.37], "O23": [4.63, 2.58, 4.93], "O25": [1.07, 10.87, 5.03], "O26": [1.19, 11.01, 7.68], "O27": [5.31, 7.92, 3.77], "O28": [8.93, 7.76, 6.03], "O29": [3.63, 6.93, 2.0], "O30": [2.29, 2.87, 10.75], "O34": [1.19, 6.49, 2.31], "O35": [0.22, 4.31, 0.74], "O36": [5.61, 4.55, 6.47], "O37": [0.47, 2.0, 8.42], "O38": [9.94, 2.49, 5.37], "O39": [3.82, 8.74, 7.39], "O40": [4.57, 1.59, 10.83], "O41": [2.03, 6.61, 7.35], "O43": [2.45, 2.75, 3.25], "O44": [0.8, 8.02, 9.23], "O47": [8.42, 6.01, 7.89], "O48": [2.32, 1.02, 1.19], "O49": [6.48, 3.52, 2.72], "O50": [2.51, 5.86, 4.38], "O51": [9.48, 9.97, 1.24], "O54": [6.87, 9.61, 1.52], "O55": [10.68, 7.13, 0.99], "O56": [3.86, 11.06, 6.16], "O57": [4.16, 7.12, 5.7], "O58": [7.83, 5.48, 4.88], "O59": [9.8, 5.72, 10.21], "O61": [2.69, 5.46, 11.39], "O63": [8.81, 0.51, 6.04], "O64": [1.84, 8.13, 0.38], "O65": [6.22, 0.46, 6.53], "O67": [2.94, 0.16, 3.67], "O72": [2.97, 9.2, 4.17], "O73": [6.95, 1.18, 8.99], "O74": [5.0, 3.62, 8.9], "O76": [4.79, 5.08, 3.82], "O77": [1.16, 3.66, 5.55], "O78": [8.87, 5.51, 1.49], "O79": [8.24, 7.8, 3.57], "O80": [10.24, 6.1, 4.39], "O82": [10.74, 4.32, 7.43], "O84": [8.25, 7.82, 0.16], "O87": [8.58, 2.82, 7.77], "O89": [2.98, 9.41, 9.67], "Si91": [8.68, 2.1, 6.39], "Si97": [2.22, 6.8, 1.14], "Si99": [3.0, 1.43, 10.91], "Si101": [1.64, 4.34, 10.85], "Si102": [9.32, 6.64, 0.31], "Si106": [8.13, 9.39, 0.55], "Si107": [2.02, 10.44, 3.79], "Mo108": [3.98, 6.65, 3.75]}}, {"charge": "+1", "unpaired_electrons": 1, "carriers": "on or beside the defect", "lowest_of_the_charges_tried_at_fermi_levels": "above 1.35 eV and below 2.74 eV", "formation_energy_in_r2scan_ev": 3.83, "correction_included_in_hse06_ev": 0.08, "bonds_of_the_added_Mo": "O at 1.77, O at 1.86, O at 1.91, O at 2.08, O at 2.12, O at 2.32 Å", "atoms_with_most_spin": [{"atom": "Mo108", "spin": 0.82}], "other_minima": [{"uncorrected_energy_over_this_in_hse06_ev": 0.76, "unpaired_electrons": 1}], "unpaired_electrons_tried_in_either_method": [1], "starts": {"HSE06": 2, "r²SCAN": 8}, "largest_force_ev_per_angstrom": 0.028, "relaxed_positions_of_atoms_that_moved_over_0.15_angstrom": {"Hf13": [6.32, 4.11, 4.76], "O34": [2.02, 6.62, 2.46], "O36": [5.58, 4.56, 6.49], "O76": [4.19, 5.19, 3.87]}}, {"charge": "0", "unpaired_electrons": 2, "carriers": "on or beside the defect", "lowest_of_the_charges_tried_at_fermi_levels": "above 2.74 eV and below 3.66 eV", "formation_energy_in_r2scan_ev": 5.94, "bonds_of_the_added_Mo": "O at 1.92, O at 1.95, O at 1.97, O at 2.10, O at 2.21, O at 2.23 Å", "atoms_with_most_spin": [{"atom": "Mo108", "spin": 1.61}, {"atom": "O27", "spin": 0.11, "from_the_added_atom_angstrom": 2.0, "bonds": "Mo at 1.97, Hf at 2.03, Hf at 2.13 Å"}], "unpaired_electrons_tried_in_either_method": [0, 2], "starts": {"HSE06": 1, "r²SCAN": 10}, "largest_force_ev_per_angstrom": 0.009, "relaxed_positions_of_atoms_that_moved_over_0.15_angstrom": {"O65": [6.19, 0.44, 6.49], "O73": [6.91, 1.32, 8.87]}}, {"charge": "−1", "unpaired_electrons": 3, "carriers": "on or beside the defect", "lowest_of_the_charges_tried_at_fermi_levels": "above 3.66 eV", "formation_energy_in_r2scan_ev": 8.89, "correction_included_in_hse06_ev": 0.26, "bonds_of_the_added_Mo": "O at 2.02, O at 2.05, O at 2.10, O at 2.15, O at 2.21, O at 2.38 Å", "atoms_with_most_spin": [{"atom": "Mo108", "spin": 2.43}, {"atom": "O27", "spin": 0.1, "from_the_added_atom_angstrom": 2.0, "bonds": "Hf at 2.00, Mo at 2.02, Hf at 2.09 Å"}, {"atom": "O29", "spin": 0.1, "from_the_added_atom_angstrom": 2.0, "bonds": "Si at 1.58, Mo at 2.05 Å"}], "unpaired_electrons_tried_in_either_method": [1, 3], "starts": {"HSE06": 1, "r²SCAN": 14}, "largest_force_ev_per_angstrom": 0.028, "relaxed_positions_of_atoms_that_moved_over_0.15_angstrom": {"O18": [5.17, 11.03, 8.62], "O22": [4.52, 1.67, 2.23], "O64": [1.74, 7.93, 0.23], "O65": [6.2, 0.44, 6.54], "O73": [6.94, 1.26, 8.93]}}]}